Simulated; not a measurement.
{"film": "amorphous InGaZnO₄ (cooled at 3 K/ps)", "defect": "one added F", "series": "Added F atoms in amorphous InGaZnO₄ (cooled at 3 K/ps), from site to site", "method": "Plane-wave PAW DFT in our DFT code, at the one k-point (¼, ¼, ¼) and at the film's own fixed lattice. r²SCAN found the structures, with the middle of a smooth cutoff at 330 eV in the searches and then at 540 eV. HSE06, DD-PBE0 and HISS are single points at those structures, at 510 eV. DD-PBE0 has 1/ε∞ = 0.275 of exact exchange, by the film's calculated ε∞, and HISS is a double range-separated hybrid. An even number of electrons was relaxed without spin, and then tested for a lower magnetic state in r²SCAN, but not in the hybrids. \"HSE06, relaxed\" is no single point, but has each structure converged again in HSE06. At each charge DFT relaxed starting structures about the site. Where a first round of those gave a form of the wanted sort, with an even number of electrons, a learned potential proposed more. The lowest form of that sort was taken, which needn't be the lowest in the cell. Where hops were searched, it then settled, step by step, into any lower minimum that it reaches with its charge kept, either over less than 0.2 eV or, if that minimum is no hop away, by a way no higher than its lowest hop. The film wasn't annealed about it. Only the ion F⁻ was searched, between the film's atoms or in the place of an O that it pushes out. The first starts lay within about 3.5 Å of the chosen O, and were followed wherever they relaxed to. A formation energy has the Fermi level at the same method's conduction edge, counts F from ½F₂ at rest, and has Kumagai and Oba's correction for a charge's images. The edges are from a 2×2×2 mesh through Γ. Electrons that spread over more than a quarter of the atoms are the band's, and give no value. Atoms' charges and spins, lengths and harmonic wavenumbers are r²SCAN's, the last with all but the defect's own atoms held. A free energy adds the ideal gases, those atoms' modes and an O₂'s spin states, less the chosen O's three modes for each O of the film that those atoms include or replace, and no other change in the film's vibrations or edges. To see whether the glass itself had relaxed, each of r²SCAN's forms was undone and relaxed, which can miss a gain. A form one hop away wasn't, and may include one. It's the end of a hop that was recorded, and others may end lower. In, Ga and Zn count as bonded to O, F or N within 2.65, 2.35 and 2.5 Å, and to Cl within 0.35 more. Two anions are bonded within 2.1 Å, or 2.3 with Cl. A metal's count of O leaves out an added O₂. Its bond to O is broken or made if it passes that length by 0.15 Å on both sides. Coordinates are in Å from the middle of the defect's anions, or from the O that has most of a lone hole, as are a form's distances to the chosen site and to other forms. The film's change leaves out any atom that is added or taken out, with its bonds.", "film's_making": "The film is modelled by 8 cubic, periodic and stoichiometric cells of 168 atoms, with no surface and no hydrogen of their own. A learned potential cooled each from a melt, at 3 K/ps from 1,900 to 700 K, at no pressure. r²SCAN relaxed the cells to zero pressure, though a cube keeps a shear stress of about 1 GPa, and aged them: it put a vacancy (neutral, and +2) or a proton at each O, or a hydride beside each metal atom, relaxed, undid that and relaxed again, and kept any form that was over 0.04 eV lower with no O–O or metal–metal bond. A wider search can still find lower ones. A sputtered or ALD film isn't made so, and its structure may differ.", "known_errors": "At 30 sites of ten such defects in three compositions, r²SCAN's search was repeated with up to twice the starts and other random shakes. Of their 55 forms, 51 kept their energy within 0.05 eV. The other four differed by 0.3 to 0.5 eV (20 to 35% of r²SCAN's mean gap), two each way, so a search can miss a lower form. In cells four times as large, relaxed again in r²SCAN at the lower cutoff and with no new search, 55 formation energies moved by 0.13 eV, and 39 levels by 0.12 (root mean squares; both about 9% of that gap). Those of charged added O, of two holes and of two trapped electrons moved by up to 0.5. At the same structures, 16 r²SCAN levels differed in VASP by 0.04 eV, and 47 formation energies by 0.08 (root mean squares; 3 and 6% of that gap).", "lab_check": "No energy or level of this defect in an amorphous film was compared with a measurement, so those and their trends with composition are unchecked. In crystals, the enthalpies of making ZnF₂ and GaF₃ from their metals' oxides and F₂, with O₂ given off, were compared with measured ones, at 298 K and with r²SCAN's harmonic modes. HSE06's were 2.5% off (0.05 eV for each F; a root mean square), within our bar of 0.2 eV, r²SCAN's and DD-PBE0's 3%, and HISS's 6%. HSE06's gap of amorphous InGaZnO₄ is 21% under measured ones, and DD-PBE0's and HISS's are 8 to 9% over.", "cell": {"atoms": "In24 Ga24 Zn24 O96", "side_Å": 12.85, "film's_density_g/cm³": 5.88}, "site": "cell 3, site 111, an O that was chosen at random, apart from its cell's others, though its defect then led to a lower form of the cell", "cell's_gap_eV": {"r²SCAN": 1.38, "HSE06": 2.48, "DD-PBE0": 3.42, "HISS": 3.4, "HSE06, relaxed": 2.56}, "calculated_static_permittivity_in_the_correction": 12.8, "charges": [{"charge": "−1", "starting_structures": "45", "it_is": "a fluoride ion", "its_anions": [{"atom": "F", "its_metals_(and_how_many_O_each_has)": "Zn at 2.09 Å (5 O), Ga at 2.13 Å (4 O), In at 2.32 Å (5 O)", "Bader_charge_e": -0.81}], "from_the_chosen_site_Å": 4.1, "film's_change": {"furthest_move": "O by 0.32 Å"}, "atoms_within_3.5_Å_xyz": "F 0.00 0.00 0.00; Zn -1.47 0.82 -1.25; Ga 2.10 -0.30 -0.22; In 0.21 1.93 1.27; O 2.02 1.55 0.23; O 1.92 -1.08 1.44; O 1.57 -1.24 -1.79; O -1.37 2.35 0.01; O -2.73 -0.60 -0.02; O -1.26 -0.66 -2.58; Zn -1.87 -1.96 -1.18; O -1.24 0.97 2.52; O 0.06 2.03 -2.26; In 0.67 0.19 -3.08; Ga -2.71 0.26 1.64; O -0.60 -3.29 -0.57", "its_own_atoms'_wavenumbers_cm⁻¹": [342, 280, 226], "formation_energy_eV": {"r²SCAN": -3.03, "HSE06": -2.98, "DD-PBE0": -3.42, "HISS": -3.59, "HSE06, relaxed": -3.0}, "of_which_the_images'_correction_in_r²SCAN_eV": 0.11, "to_add_for_a_free_energy_eV": {"against": "1 bar of F₂", "100 °C": 0.33, "250 °C": 0.45}}], "notes": ["Adding this defect and undoing it lowered the cell by 0.26 eV in r²SCAN, so the search began again from the lower cell, in which the chosen O may have moved, and all values are counted from that."], "note_on_the_runs": "A run of rough relaxations has up to four, with the time of all and the steps of the longest.", "run_times": ["rough r²SCAN relaxations of a search, in our DFT code, 28 runs (168 to 169 atoms): 79 to 3,528 s each on 4 vCPUs (AMD EPYC, Intel Xeon).", "relaxations with a learned potential, and not DFT, 2 runs (169 atoms): 6 to 7 s each on one shared H100.", "r²SCAN relaxation and single point, in our DFT code, 3 runs (168 to 169 atoms): 154 to 620 s each on 8 vCPUs (AMD EPYC, Intel Xeon).", "single points in HSE06, DD-PBE0, HISS, with the search for lower states, in our DFT code, 2 runs (168 to 169 atoms): 42 to 50 s each on one H100.", "HSE06 relaxation and single point, in our DFT code, 2 runs (168 to 169 atoms): 32 to 35 s each on one H100.", "r²SCAN force constants by finite differences, in our DFT code, 2 runs (168 to 169 atoms): 207 to 267 s each on 8 vCPUs (Intel Xeon).", "the molecule F₂ in each method, with its modes, in our DFT code (2 atoms): 213 s on 8 vCPUs (Intel Xeon).", "rough r²SCAN relaxations of a search, in our DFT code (168 atoms): 49 s on 8 vCPUs (AMD EPYC).", "single points in r²SCAN, HSE06, DD-PBE0, HISS, with the search for lower states, in our DFT code (168 atoms): 126 s on one H100.", "single points in HSE06, with the search for lower states, in our DFT code (168 atoms): 43 s on one H100."]}